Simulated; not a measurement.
{"formula": "Ce4Ni6Al23", "space_group": "C2/m", "property": "surface energy and work function", "of": {"face": "(0 0 1)", "termination": "2 Al, with Al at 0.26 Å beneath it as cut"}, "method": {"name": "r²SCAN on a slab", "program": "dft", "known_error": "In our r²SCAN tests on four faces of Fe and Ni, work functions were 0.25 to 1.0 eV too low, and Fe's mean surface energy matched measurement; other magnets' are untested."}, "notes": ["The slab was started in the crystal's magnetic order, and no other was tried at the face.", "Its f electrons can settle in other orbitals than the crystal's, which isn't checked directly. In our tests that moved a metal's surface energy by about 0.1 J/m², and made an oxide's far too high.", "The surface stress is rough: in our test on one face of a metal, it went from 0.8 to 1.9 N/m with the mesh and the thickness.", "The moments are sizes, for each element's outermost atoms, however deep those lie. Each is within a sphere whose radius is about 0.4 of its atom's shortest bond, so a change in that bond at the face changes the value by that alone.", "The cut breaks 27.4 Al–Al (2.60 to 3.15 Å) and 18.3 Ni–Al (2.36 to 2.99 Å) bonds per nm², for the two new faces together.", "The slab is bare and stoichiometric. A learned potential (PET-OMat) chose its cut and starting positions, from which r²SCAN relaxed it. A reconstruction may have been missed, and no other thickness was tried.", "The remaining notes are on the crystal's structure and ground state.", "r²SCAN leaves the 4f electron of trivalent Ce at the Fermi level, which can make an insulator a metal. A partly filled 4f shell has several states in r²SCAN, and a calculation can end in one that is up to 0.1 eV per atom above the lowest.", "r²SCAN can give a metal moments that are too large, or that the real one lacks, and can choose the wrong order."], "values": {"surface_energy_J_per_m2": 1.43, "work_function_eV": 4.36, "tensile_surface_stress_averaged_over_directions_N_per_m": 2.6, "outer_atoms_move_out_from_slab_middle_A": {"Al": {"least": -0.1, "greatest": 0.19}}, "moment_within_spheres_of_topmost_atoms_μB": {"Ce": 0.7}, "their_moment_within_spheres_in_the_crystal_μB": {"Ce": 0.73}}, "structure": {"cell": {"a": 15.991, "b": 4.102, "c": 18.238, "beta": 113.23}, "sites": [["Ce", "4i", 0.2653, 0, 0.7168], ["Ce", "4i", 0.4292, 0, 0.0926], ["Ni", "4i", 0.0073, 0, 0.6316], ["Ni", "4i", 0.2268, 0, 0.8972], ["Ni", "4i", 0.31, 0, 0.4335], ["Al", "2a", 0, 0, 0], ["Al", "4i", 0.0816, 0, 0.1882], ["Al", "4i", 0.0906, 0, 0.7765], ["Al", "4i", 0.0901, 0, 0.5463], ["Al", "4i", 0.1427, 0, 0.3595], ["Al", "4i", 0.2043, 0, 0.0218], ["Al", "4i", 0.2547, 0, 0.5453], ["Al", "4i", 0.2768, 0, 0.177], ["Al", "4i", 0.3758, 0, 0.9036], ["Al", "4i", 0.3931, 0, 0.3414], ["Al", "4i", 0.4296, 0, 0.5612], ["Al", "4i", 0.4689, 0, 0.7183]], "relaxed_in": "r²SCAN", "starting_structure": "a calculated one from the Materials Project", "slab": {"atoms": 66, "thickness_A": 16.8, "surface_cell": {"a": 4.1, "b": 15.99, "gamma": 90.0}}}, "ground_state": {"method": "r²SCAN", "program": "dft", "energy_above_hull_meV_per_atom": 0, "magnetic_order": "antiferromagnetic"}, "run_times": {"this_property": ["The learned potential PET-OMat, first guess at the structure, which DFT may not use (66 atoms): 8 s on 4 vCPUs (AMD EPYC).", "The learned potential PET-OMat, screening and relaxations of candidate slabs, 6 runs: from 11 s (at most 96 atoms) to 12 min (at most 200 atoms, 8 faces) on 16 vCPUs, summing to 20 min.", "r²SCAN relaxation in a fixed cell, 3 runs (66 atoms, 27 k-points, spin-polarised, cell with vacuum): from 94 s to 15 min (both of those: 5 steps) on 16 vCPUs (AMD EPYC), summing to 29 min.", "r²SCAN single point, 5 runs (66 atoms, spin-polarised): from 2.3 min to 18 min (both of those: 56 k-points, cell with vacuum) on 16 vCPUs (AMD EPYC), summing to 54 min.", "r²SCAN relaxation in a fixed cell, with its SCF unconverged, 2 runs (132 atoms, 9 k-points, spin-polarised, cell with vacuum): 56 min and 1.8 h (3 steps) on 32 vCPUs.", "r²SCAN relaxation in a fixed cell, out of memory (132 atoms, 9 k-points, spin-polarised, cell with vacuum): 4 s on 32 vCPUs (Intel Xeon).", "Together these used 116 vCPU-hours.", "These runs were for 4 cuts of its faces together."]}}